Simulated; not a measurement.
{"formula": "HgCdGeO4", "space_group": "Cmcm", "property": "electric field gradients and quadrupole couplings", "method": {"name": "r²SCAN", "program": "dft", "known_error": "These runs use's own PAW data, which differ from the ground state's."}, "notes": ["The gradients are for atoms at rest. Vzz is the tensor's principal value of largest size. A coupling is the size of eQVzz/h, for the isotope's tabulated quadrupole moment Q (Stone, IAEA, INDC(NDS)-0833, 2021). A site's number counts its element's sites in the structure's order.", "Spin–orbit coupling is left out, which can move the gradients at and beside Hg. In our tests it moved some heavy elements' by next to nothing, and Bi's in Bi₂Se₃ by over half.", "We haven't compared a gradient at Hg with measurement, so the known error doesn't cover it.", "The remaining notes are on the crystal's structure and ground state.", "The gap of an oxide of Zn, Cd, In or tetravalent Sn in r²SCAN is often half the real one."], "structure": {"cell": {"a": 5.908, "b": 9.541, "c": 6.749}, "sites": [["Hg", "4c", 0, 0.3049, 0.25], ["Cd", "4a", 0, 0, 0], ["Ge", "4c", 0, 0.64, 0.25], ["O", "8f", 0, 0.2436, 0.548], ["O", "8g", 0.2386, 0.5288, 0.25]], "relaxed_in": "r²SCAN", "starting_structure": "a calculated one from the Alexandria database"}, "values": {"sites": {"Hg": {"Vzz_1e21_V_per_m2": -45.1, "asymmetry": 0.49, "Vzz_axis": "along c", "isotope": "201Hg", "quadrupole_coupling_size_MHz": 422, "highest_NQR_line_MHz": 219}, "Cd": {"Vzz_1e21_V_per_m2": 3.87, "asymmetry": 0.16}, "Ge": {"Vzz_1e21_V_per_m2": 2.18, "asymmetry": 0.29, "isotope": "73Ge", "quadrupole_coupling_size_MHz": 10.3, "highest_NQR_line_MHz": 1.71}, "O1": {"Vzz_1e21_V_per_m2": -11.5, "asymmetry": 0.74, "isotope": "17O", "quadrupole_coupling_size_MHz": 7.12, "highest_NQR_line_MHz": 1.97}, "O2": {"Vzz_1e21_V_per_m2": 7.95, "asymmetry": 0.02, "isotope": "17O", "quadrupole_coupling_size_MHz": 4.92, "highest_NQR_line_MHz": 1.48}}}, "ground_state": {"method": "r²SCAN", "program": "dft", "energy_above_hull_meV_per_atom": 13, "magnetic_order": "none"}, "run_times": {"this_property": ["r²SCAN single point with electric field gradients (14 atoms, 192 k-points): 19 s on 4 vCPUs (Intel Xeon)."]}}